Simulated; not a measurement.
{"formula": "TiRh3", "space_group": "Pm-3m", "property": "sound speeds, the Debye temperature, and rough estimates of the thermal conductivity", "method": {"name": "Christoffel's equation for sound, starting from the crystal as relaxed in rev-vdW-DF2", "program": "VASP 6.6.1", "run_in": "rev-vdW-DF2", "by_quantity": ["Debye temperature, longitudinal speed of sound, transverse speed of sound: rev-vdW-DF2, from the elastic constants"], "in_general": "The elastic constants, from strained cells in the ground state's own method, give the speeds and the Debye temperature. Cahill's model gives the conductivity of a glass, and Slack's formula a rough one for the crystal, with no scattering calculated and the anharmonicity guessed from Poisson's ratio. In our test on 51 measured crystals, with r²SCAN's elastic constants, Slack's was typically off by a factor of 2.6, either way. The ground state's own program gives the stresses. Our own scripts fit the elastic constants to them, and apply the published formulas."}, "values": {"longitudinal_sound_speed_of_a_polycrystal_in_km/s": 6.34, "shear_sound_speed_of_a_polycrystal_in_km/s": 3.58, "Debye_mean_of_the_sound_speeds_in_km/s": 3.94, "highest_sound_speed_in_any_direction_in_km/s": 6.74, "lowest_sound_speed_in_any_direction_in_km/s": 2.93, "acoustic_impedance_of_a_polycrystal_in_MRayl": 67.0, "Debye_temperature_from_the_elastic_constants_in_K": 487, "least_lattice_thermal_conductivity_at_300_K_by_Cahill's_model_in_W/(m_K)": 1.09, "lattice_thermal_conductivity_at_300_K_by_Slack's_formula_in_W/(m_K)": null}, "structure": {"cell": {"a": 3.825}, "sites": [["Ti", "1a", 0, 0, 0], ["Rh", "3c", 0, 0.5, 0.5]], "relaxed_in": "rev-vdW-DF2", "starting_structure": "a measured one from the Crystallography Open Database"}, "notes_on_the_results": {"notes": ["Sound, from the elastic constants by VASP's rev-vdW-DF2: in a polycrystal 6.34 km/s lengthwise and 3.58 in shear, from a bulk modulus of 245 GPa, a shear modulus of 135 GPa and a density of 10.58 g/cm³. Its acoustic impedance is 67.0 MRayl.", "The three waves' speeds in km/s are 5.88, 4.08 and 4.08 along a. Over all directions they range from 2.93 to 6.74.", "Debye temperature: 487 K, from a mean speed of 3.94 km/s, which is over the single crystal's directions and weights the slowest waves most.", "Cahill's model gives 1.09 W/(m K) at 300 K for the conductivity that its lattice would have as a glass, which is roughly the least that it could have.", "In rev-vdW-DF2 it is a metal, whose electrons carry and scatter heat, so Slack's estimate is left out."]}, "run_times": {"this_calculation": ["The learned potential PET-OMat, finite-difference Hessian to precondition DFT's relaxation, 2 runs (4 atoms): 1 s each on 4 vCPUs (Intel Xeon).", "VASP, rev-vdW-DF2 relaxation in a fixed cell for the elastic constants, 2 runs (4 atoms, 19×19×19 k-mesh, 1 step): 5.2 min each on 16 vCPUs.", "Together these used 2.8 vCPU-hours."]}}